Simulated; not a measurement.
{"material": "amorphous Ge₁₀Te₇₇Se₁₃", "nominal_atomic_percent": {"Ge": 10.0, "Se": 13.0, "Te": 77.0}, "how_its_cells_were_made": "A learned potential (a NEP) cooled 6 melts of about 100 atoms (starting temperature 1200 K) at 0.7 K/ps, under 0.3 GPa, and another, PET-MAD, annealed them. VASP, in r²SCAN+rVV10 without spin, then relaxed each glass's atoms and volume at 0 K. The melts were cooled under a load, which was chosen to bring six trial glasses near their measured densities. So fast a quench leaves more disorder than a real glass has, and the composition may really crystallise or unmix.", "cell": "Number 3 of 6. One cell's values scatter about the glass's.", "atoms_in_the_cell": {"Ge": 10, "Se": 13, "Te": 77}, "structure": {"method": "A learned potential's quench, last relaxed in r²SCAN+rVV10 by our DFT code.", "cubic_cell_side_angstrom": 15.279, "positions_angstrom": {"Ge": [[3.8, 1.67, 8.84], [11.99, 8.87, 12.67], [10.22, 2.09, 10.83], [7.1, 11.42, 11.9], [10.89, 7.41, 9.58], [12.9, 2.14, 12.49], [10.45, 11.11, 10.15], [8.52, 12.5, 14.8], [9.79, 11.08, 4.52], [0.54, 2.64, 13.59]], "Se": [[8.73, 9.89, 6.32], [11.53, 0.32, 11.85], [0.2, 9.02, 9.21], [15.02, 1.93, 11.42], [11.45, 3.9, 11.83], [11.57, 11.18, 12.28], [10.22, 7.54, 11.86], [8.2, 10.4, 10.06], [6.89, 13.46, 1.06], [1.49, 1.64, 8.0], [3.29, 14.52, 11.49], [13.71, 2.27, 14.71], [8.94, 10.21, 2.48]], "Te": [[13.07, 13.03, 8.11], [3.57, 1.83, 11.44], [8.06, 6.76, 0.04], [6.84, 5.71, 4.73], [0.5, 9.48, 5.2], [15.19, 13.09, 3.08], [6.45, 9.05, 2.97], [7.13, 2.61, 0.0], [5.19, 7.1, 0.18], [2.33, 13.77, 1.76], [1.41, 12.15, 14.65], [6.33, 10.26, 5.5], [13.09, 5.91, 9.57], [13.21, 1.63, 8.13], [8.3, 13.72, 12.5], [9.94, 6.51, 6.1], [6.49, 13.6, 4.35], [1.29, 3.62, 2.36], [13.57, 15.05, 2.13], [4.9, 13.67, 14.8], [3.52, 2.97, 0.9], [10.54, 13.5, 9.17], [7.17, 14.54, 6.88], [1.43, 4.15, 7.55], [3.92, 10.9, 14.79], [4.55, 10.33, 8.69], [11.54, 4.31, 0.85], [6.15, 7.96, 8.51], [14.32, 7.4, 7.54], [13.63, 4.83, 5.49], [2.59, 7.2, 10.31], [10.75, 12.31, 0.91], [7.36, 3.06, 8.01], [4.52, 5.69, 11.77], [4.28, 4.92, 3.74], [1.06, 11.55, 6.94], [1.17, 4.86, 10.32], [0.77, 10.52, 12.22], [14.65, 12.76, 11.28], [13.79, 6.67, 3.35], [10.42, 1.77, 8.23], [12.51, 14.12, 15.02], [3.41, 11.57, 3.12], [5.47, 0.54, 2.84], [4.35, 1.99, 4.94], [11.33, 7.94, 3.31], [7.66, 3.11, 5.18], [7.82, 4.41, 13.29], [11.68, 9.61, 8.44], [3.79, 7.64, 2.98], [13.9, 10.11, 0.55], [1.49, 13.75, 9.82], [13.22, 1.17, 5.49], [11.76, 8.42, 15.23], [2.45, 8.25, 14.38], [14.38, 7.91, 11.6], [3.32, 12.7, 5.62], [4.53, 10.88, 11.36], [4.67, 3.95, 7.9], [2.39, 1.01, 14.56], [6.6, 7.39, 11.15], [9.02, 5.87, 8.67], [0.77, 8.58, 1.32], [4.95, 14.57, 8.52], [9.36, 1.01, 15.07], [14.04, 6.2, 14.02], [9.64, 13.72, 4.77], [12.58, 13.56, 5.41], [1.33, 5.16, 13.81], [2.62, 7.79, 5.65], [7.5, 10.19, 14.17], [12.3, 10.52, 4.36], [10.72, 1.94, 1.97], [7.68, 2.29, 11.23], [1.6, 1.81, 4.47], [9.41, 5.53, 2.17], [10.94, 4.09, 5.21]]}}, "density": {"method": "The volume that VASP's r²SCAN+rVV10 gave after the learned potential's quench.", "known_error": "It was about 4% under the measured density in 32 chalcogenide glasses and films.", "g_per_cm3": 5.39}, "thermal_conductivity": {"method": "Calculated by the harmonic theory of Allen and Feldman, in r²SCAN+rVV10 without spin, by our plane-wave PAW DFT code. That relaxed the cell's atoms again at its volume, to 0.003 eV/Å, and found its force constants by perturbation theory, at 300 eV and Γ. They were interpolated to 4×4×4 wavevectors. The long-ranged forces of the Born charges are left out in this cell, where the filled and empty levels at that k-point, which may be a defect's, lie within 0.5 eV, and the levels there are smeared by 0.05 eV. A mode's diffusivity sums its couplings to the others by the heat flux, and we gave that sum's delta function a Gaussian's standard deviation of 0.26 meV, which is four spacings of the lower half of the modes. The modes have Bose–Einstein statistics, and the structure is frozen at every temperature. Anharmonicity, the long free paths of sound waves, any electrons' heat and a film's interfaces are left out.", "known_error": "It usually reads low, and it failed its check on changes. For about 35 chalcogenide glasses and films at room temperature, it gave a median of about 0.75 of the measured value, and 0.6 to 1.15 for eight in ten. Most bulk selenides read about 0.7, as did Ge₂Sb₂Te₅, the best-measured film, while one laboratory's films and two Te-rich glasses mostly read high. It followed the changes among bulk Ge–Ga–Se glasses, but among like tellurides it did worse than assuming none. Other temperatures are unchecked, and many such glasses soften or crystallise below 600 K.", "cautions": ["Some of these results are doubtful; see the notes after them."], "at_300_k_w_per_m_k": 0.122, "along_x_y_and_z_at_300_k_w_per_m_k": [0.132, 0.114, 0.121], "by_temperature_w_per_m_k": {"100 K": 0.117, "150 K": 0.12, "200 K": 0.121, "250 K": 0.122, "300 K": 0.122, "400 K": 0.123, "500 K": 0.123, "600 K": 0.123}, "notes_on_the_results": {"cautions": ["In this cell, some interpolated modes away from Γ are imaginary, and are left out."]}}, "run_times": ["r²SCAN+rVV10 relaxation, perturbation theory and Allen–Feldman sums in our DFT code (100 atoms): 3,035 s on 16 vCPUs (AMD EPYC)."]}